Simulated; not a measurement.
{"formula": "Ni15Sb4As", "space_group": "P4/mmm", "property": "relaxed structure and formation energy", "method": {"name": "r²SCAN", "program": "dft", "known_error": "On magnetic metals in our tests, it missed measured formation enthalpies by 0.08 eV per atom and volumes by 2% on average. Its competing phases and elements may have used any of our builds. Put on one zero, their energies agreed within 0.13 meV per atom in nine of ten, but about one magnetic run in fifty ended in another state."}, "notes": ["A learned potential took the relaxation's first steps, and DFT finished it. No distortion of lower symmetry was looked for, except any that an order of spins or orbitals brings, so the crystal may be unstable against one.", "The values with spin–orbit coupling rest on a further run, with no atom moved and the spins started along c. All the others leave it out.", "The hull is built from a list of measured and predicted phases of these elements, in the same method. Most of those were relaxed by a learned potential and then loosely by DFT, which in a few left the potential's cell as it was.", "In our tests the cohesive energies of 22 transition metals missed by 0.4 eV per atom on average, and a compound carries its elements' errors in proportion.", "The states at the Fermi level are averaged over about 0.1 eV.", "A label such as Ni1 counts that element's sites, in the structure's order.", "Our list of phases has no other structure of this formula, so none was compared."], "caution": "Some of these results are doubtful; see the notes after them.", "structure": {"cell": {"a": 3.672, "c": 18.274}, "sites": [["Ni", "1a", 0, 0, 0], ["Ni", "2e", 0, 0.5, 0.5], ["Ni", "2g", 0, 0, 0.194], ["Ni", "2g", 0, 0, 0.3982], ["Ni", "4i", 0, 0.5, 0.0927], ["Ni", "4i", 0, 0.5, 0.2967], ["Sb", "2h", 0.5, 0.5, 0.1953], ["Sb", "2h", 0.5, 0.5, 0.3984], ["As", "1c", 0.5, 0.5, 0]], "relaxed_in": "r²SCAN", "before_relaxation": {"source": "a calculated one from the Alexandria database", "space_group": "P4/mmm", "cell": {"a": 3.715, "c": 18.432}, "sites": [["Ni", "1a", 0, 0, 0], ["Ni", "2e", 0, 0.5, 0.5], ["Ni", "2g", 0, 0, 0.1941], ["Ni", "2g", 0, 0, 0.3982], ["Ni", "4i", 0, 0.5, 0.0928], ["Ni", "4i", 0, 0.5, 0.2967], ["Sb", "2h", 0.5, 0.5, 0.1953], ["Sb", "2h", 0.5, 0.5, 0.3985], ["As", "1c", 0.5, 0.5, 0]]}}, "values": {"formation_energy_eV_per_atom": -0.088, "energy_above_hull_meV_per_atom": 52, "cohesive_energy_eV_per_atom": 4.23, "band_gap_eV": 0.0, "states_at_fermi_level_per_eV_per_atom": 0.88, "unenhanced_sommerfeld_coefficient_mJ_per_K2_per_mol_of_atoms": 2.07, "density_g_per_cm3": 9.72, "volume_Å3_per_atom": 12.32, "magnetic_order": "ferromagnetic", "kind_of_order_is_decided_in_this_method": false, "net_moment_μB_per_formula_unit": 1.8, "formation_energy_with_spin_orbit_eV_per_atom": -0.086, "band_gap_with_spin_orbit_eV": 0.0, "dimensions_of_bonding": 3, "is_polar": false, "nearest_neighbours_Å": {"Ni–As": 2.5, "Ni–Ni": 2.5, "Ni–Sb": 2.6}, "neighbours": {"Ni1": "8 Ni at 2.50 Å and 4 As at 2.60 Å", "Ni2, Ni3, Ni4 and Ni6": "8 Ni at 2.60 to 2.63 Å and 4 Sb at 2.60 to 2.61 Å [cuboctahedron]", "Ni5": "8 Ni (2 at 2.50, 4 at 2.60 and 2 at 2.61 Å), 2 As at 2.50 Å and 2 Sb at 2.62 Å", "Sb1 and Sb2": "12 Ni at 2.60 to 2.62 Å [cuboctahedron]", "As": "12 Ni (8 at 2.50 and 4 at 2.60 Å) [AsNi₁₂ cuboctahedron]"}, "shortest_distances_of_other_pairs_Å": {"Sb–Sb": 3.67}, "lowest_mixture_of_other_formulas": [{"formula": "Ni", "share_of_atoms": 0.43}, {"formula": "NiSb", "space_group": "P6_3/mmc", "share_of_atoms": 0.4, "formation_energy_eV_per_atom": -0.255, "structure_is_from": "the Materials Project"}, {"formula": "Ni12As5", "space_group": "I4/m", "share_of_atoms": 0.17, "formation_energy_eV_per_atom": -0.224, "structure_is_by_analogy": true}], "energy_above_that_mixture_meV_per_atom": 52}, "notes_on_the_results": {"notes": ["Through its 4 As, Ni1 shares edges with 12 Ni, and corners with 20 Ni (Ni–As–Ni 121 to 180°). Through its 2 As, Ni5 shares edges with 3 Ni, and corners with 16 Ni (Ni–As–Ni 63 to 180°). That count leaves out Sb.", "The formation energy is relative to ferromagnetic fcc Ni, rhombohedral Sb and black As (not its usual form).", "The relaxed crystal is itself among the listed phases, one from Alexandria.", "The magnetic order is undecided, since the lowest states are too close to rank with confidence. DFT often gives a metal weak moments that the real one lacks, so this one's may not be real.", "Its states at the Fermi level have no value with spin–orbit coupling, since the ground state and the further runs with it and without it don't all have the same net moment, which may or may not be the coupling's doing."]}, "run_times": {"relaxation_and_ground_state": ["The learned potential PET-OMat, first guess at the structure, which DFT may not use (20 atoms): 7 s on 4 vCPUs (AMD EPYC).", "r²SCAN single point, 15 runs (20 atoms): from 28 s (128 k-points, light settings) to 1.8 min (128 k-points, spin-polarised, light settings) on 4 vCPUs (Intel Xeon), summing to 18 min.", "r²SCAN single point, 28 runs: from 17 s (20 atoms, 128 k-points, spin-polarised, light settings) to 7.1 min (40 atoms, 64 k-points, spin-polarised, light settings) on 16 vCPUs (Intel Xeon), summing to 52 min.", "r²SCAN relaxation (20 atoms, 144 k-points, spin-polarised, 6 steps): 28 s on 16 vCPUs (AMD EPYC).", "r²SCAN single point with band energies (20 atoms, 900 k-points, bands at 124 k-points, spin-polarised): 2.6 min on 16 vCPUs (Intel Xeon).", "r²SCAN single point with density of states (20 atoms, 98 k-points, 784-point k-mesh for the density of states, spin-polarised): 35 s on 16 vCPUs (Intel Xeon).", "r²SCAN+SOC single point with density of states (20 atoms, 98 k-points, 784-point k-mesh for the density of states): 3.9 min on 16 vCPUs (Intel Xeon).", "Together these used 17 vCPU-hours."]}}